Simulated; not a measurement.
{"formula": "SrIrAl", "space_group": "Pbcm", "property": "orbital make-up of the electronic states", "method": {"name": "r²SCAN, with Löwdin's projections of the states", "program": "our DFT code", "known_error": "In our tests on 61 crystals, our DFT code and VASP agreed within 0.05 eV on a centre and 1 point on a share nine times in ten, but another choice of orbitals often changes a share by 10 to 60% of itself, and typically moves a centre by 0.1 eV, or by 0.3 for an early metal's d and 0.7 for a metal's p."}, "notes": ["Our DFT code projects the states on free atoms' orbitals, made orthogonal by Löwdin's method, and our own script averages over energy, so counts and shares are approximate.", "A shell's centre is the mean energy of the middle 80% of its filled states, over all its element's atoms, and its marks are the means around their 10% and 90% points. Its count includes its share of the bonds, so a formally empty shell has one too.", "Energies are from the Fermi level, and states are counted down to −12 eV, or −17 for Al 3p. A shell may have gaps between its marks, so its centre is a mean and needn't be a level. Weight in a distant band can pull a mark far out, and the centre too.", "Densities of states are of both spins, and are converged to about 5%, except beside narrow peaks and in dips. Those at the Fermi level are averaged over about 0.1 eV, so beside a steep edge they take in its tail.", "The rest of the states lies in shells that aren't named, such as most elements' outer s, or in no orbital, as between the atoms. Most metals' empty p shells aren't projected on, so their neighbours' counts and shares take in part of that weight.", "The empty d shell of Sr is projected on for the shares, and not for the counts.", "The d shell of Sr is wide enough to take in part of the neighbours' states, so its weight at the Fermi level can be too high.", "These states are calculated without spin–orbit coupling, which would split Ir 5d."], "caution": "The crystal's structure or ground state is in some doubt; see the notes after the results.", "values": {"filled_shells": {"Ir 5d": {"electrons_per_atom": 8.5, "centre_eV": -2.33, "lower_mark_eV": -4.0, "upper_mark_eV": -1.1}, "Al 3p": {"electrons_per_atom": 2.2, "centre_eV": -3.23, "lower_mark_eV": -6.1, "upper_mark_eV": -0.6}}, "states_at_the_fermi_level_per_eV_per_atom": 0.38, "mean_states_per_eV_per_atom_in_ranges_from_the_fermi_level": {"−1.5 to 0 eV": 0.71, "−0.3 to 0 eV": 0.37, "0 to 0.3 eV": 0.47, "0 to 1.5 eV": 0.44}, "shares_at_the_fermi_level_percent": {"Al 3p": 32, "Ir 5d": 31, "Sr 4d": 21, "the rest": 16}, "states_at_the_fermi_level_per_eV_per_atom_of_its_element": {"Sr 4d": 0.25, "Ir 5d": 0.36, "Al 3p": 0.36}}, "structure": {"cell": {"a": 6.091, "b": 7.518, "c": 5.817}, "sites": [["Sr", "4d", 0.1329, 0.0947, 0.25], ["Ir", "4d", 0.3756, 0.4842, 0.25], ["Al", "4c", 0.5792, 0.25, 0]], "relaxed_in": "r²SCAN", "starting_structure": "a calculated one from the Alexandria database"}, "ground_state": {"method": "r²SCAN", "program": "our DFT code", "energy_above_hull_meV_per_atom": 83, "magnetic_order": "none"}, "notes_on_the_results": {"notes": ["Within 1.5 eV of the Fermi level the density of states, per eV and atom and averaged over about 0.1 eV, is highest (1.69) at −1.35 eV. It stays above half of that from −1.63 to −1.18 eV, which reaches beyond those 1.5 eV. Within 1.5 eV of the Fermi level it is lowest (0.19) at the upper end of that range.", "The remaining notes are on the crystal's structure and ground state.", "Another structure of this formula, one from Alexandria in space group P4/nmm, lies 50 meV per atom below the crystal."]}, "run_times": {"this_property": ["Our DFT code, r²SCAN single point with density of states, 2 runs (12 atoms, 180 k-points, 1,188-point k-mesh for the density of states): 45 to 79 s each on 16 vCPUs (Intel Xeon).", "Of these, the runs added for the analysis of the shells (methods run: r²SCAN) used 21 vCPU-minutes.", "Of these, the runs added for the analysis of the Fermi level (methods run: r²SCAN) used 12 vCPU-minutes.", "A calculation may also rest on runs that weren't added for it."]}}